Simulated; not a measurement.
{"formula": "BiMnAlO5", "space_group": "Pbam", "property": "band gap and magnetic moments under pressure", "method": {"name": "r²SCAN+U (U = 1.7 eV on Mn), from cells of slightly less and more volume with the shape and atoms relaxed, at 0 K", "program": "dft", "known_error": "In our tests of r²SCAN on nine mostly stiff crystals without moments, the gap's dE/d ln V was on average 1.0 eV from the measured one and its dE/dP 7 meV per GPa, though a soft crystal's error per GPa can be many times that, and those tests say nothing of a magnet's slopes."}, "notes": ["The slopes leave out spin–orbit coupling, which can change them.", "The remaining notes are on the crystal's structure and ground state.", "In our tests on oxides, the gap in r²SCAN with a U missed measured ones by 0.5 eV on average, and was about as often too wide as too narrow.", "r²SCAN+U can choose the wrong magnetic order, or give one to a crystal that really has none."], "caution": "Some of these results are doubtful; see the notes after them.", "values": {"gap_slope_with_pressure_meV_per_GPa": 1.0, "gap_slope_with_log_volume_eV": -0.18, "least_direct_gap_slope_with_log_volume_eV": -0.43, "log_moment_slope_with_log_volume": 0.49, "hydrostatic_bulk_modulus_GPa": 184}, "structure": {"cell": {"a": 7.405, "b": 8.473, "c": 5.67}, "sites": [["Bi", "4g", 0.1413, 0.3341, 0], ["Mn", "4e", 0, 0, 0.2583], ["Al", "4h", 0.1103, 0.6418, 0.5], ["O", "4f", 0, 0.5, 0.2891], ["O", "4g", 0.1551, 0.0523, 0], ["O", "4h", 0.1583, 0.0703, 0.5], ["O", "8i", 0.1034, 0.7938, 0.2604]], "relaxed_in": "r²SCAN+U (U = 1.7 eV on Mn)", "starting_structure": "a calculated one from the Materials Project"}, "ground_state": {"method": "r²SCAN+U", "program": "dft", "energy_above_hull_meV_per_atom": 15, "band_gap_eV": 1.24, "band_gap_with_spin_orbit_eV": 1.21, "magnetic_order": "antiferromagnetic"}, "notes_on_the_results": {"notes": ["With 2% less and more volume (steps of 0.02 in ln V), and the shape and atoms relaxed, in the same magnetic order, the pressure changes by +3.83 and −3.53 GPa, which is a bulk modulus of 184 GPa. Each 1% of volume changes a by 0.46%, b by 0.25% and c by 0.29%.", "The r²SCAN+U gap changes by +2 meV when squeezed and by −5 meV when stretched, so dE/d ln V is −0.18 eV and dE/dP is 1.0 meV per GPa. The two sides differ, so that slope is rough.", "The least direct gap changes by +7 meV when squeezed and by −11 meV when stretched, so its dE/d ln V is −0.43 eV and its dE/dP is 2.3 meV per GPa.", "The integral of the spin density's size, which is 0.41 μB per atom, changes by −0.94% when squeezed and by +1.00% when stretched, so d ln m/d ln V is 0.49.", "A slope of under 1 eV in the volume is within the method's error, so even its sign is unsure."]}, "run_times": {"this_property": ["r²SCAN+U relaxation in a fixed cell, 6 runs (64 atoms, 72 k-points, spin-polarised): from 62 s (2 steps) to 3.6 min (3 steps) on 16 vCPUs, summing to 12 min.", "r²SCAN+U single point with band energies, 3 runs (64 atoms, 72 k-points, spin-polarised): from 93 s (bands at 21 k-points) to 2.1 min (bands at 44 k-points) on 16 vCPUs (Intel Xeon), summing to 5.4 min.", "Together these used 4.7 vCPU-hours."]}}